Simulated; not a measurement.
{"formula": "Sc8FeAg2", "space_group": "C2/m", "property": "magnetic ground state among collinear orders", "method": {"name": "r²SCAN", "program": "dft", "known_error": "On metals of V to Ni other than oxides and halides in our tests, it told rightly whether a magnet has a net moment or is an antiferromagnet in 82 of 96, made strong magnets' net moments 14% too large on average, and gave moments to 13 of 22 that have no magnetic order. Its competing phases and elements may have used any of our builds. Put on one zero, their energies agreed within 0.13 meV per atom in nine of ten, but about one magnetic run in fifty ended in another state."}, "notes": ["The moments are spins alone, and a site's is that within a sphere whose radius is about 0.4 of its atom's shortest bond.", "A label such as Sc1 counts that element's sites, in the structure's order.", "r²SCAN puts the magnetic metals Cr, Fe and Co too low in energy beside many of their compounds, so one that has been made can seem unstable, most of all where that element is among its competing phases.", "Plain r²SCAN's moments in the antiferromagnetic metals that we tested were about right where the measured ones are large, but 1 to 2 μB too high where those are about 2 μB or less. Plain r²SCAN also gives moments, small or large, to many metals that have no magnetic order."], "caution": "Some of these results are doubtful; see the notes after them.", "structure": {"cell": {"a": 15.88, "b": 4.891, "c": 6.382, "beta": 109.68}, "sites": [["Sc", "4i", 0.094, 0, 0.4246], ["Sc", "4i", 0.1577, 0, 0.957], ["Sc", "4i", 0.3055, 0, 0.7141], ["Sc", "4i", 0.475, 0, 0.205], ["Fe", "2a", 0, 0, 0], ["Ag", "4i", 0.3179, 0, 0.301]], "relaxed_in": "r²SCAN", "starting_structure": "a calculated one from the Alexandria database"}, "values": {"magnetic_order": "antiferromagnetic", "kind_of_order_is_decided_in_this_method": false, "net_moment_μB_per_formula_unit": 0.0, "site_moments_μB": {"Sc1": [0.09, -0.09], "Sc2": [0.08, -0.08], "Fe": [1.22, -1.22]}, "list_of_orders": [{"order": "the ground state's order (spins opposed in all of the Fe–Fe pairs at 4.89 Å, none at 6.38 Å and half at 8.31 Å)", "energy_meV_per_magnetic_atom": -2.5}, {"order": "parallel spins on Fe", "energy_meV_per_magnetic_atom": 0}, {"order": "spins opposed in none of the Fe–Fe pairs at 4.89 Å, none at 6.38 Å and all at 8.31 Å", "energy_meV_per_magnetic_atom": 0.1}, {"order": "spins opposed in half of the Fe–Fe pairs at 4.89 Å, all at 6.38 Å and 3/4 at 8.31 Å", "energy_meV_per_magnetic_atom": 7.6}]}, "ground_state": {"method": "r²SCAN", "program": "dft", "energy_above_hull_meV_per_atom": 29}, "notes_on_the_results": {"notes": ["By their coarse meshes of k-points, the list's energies can be several meV off.", "The magnetic order is undecided, since the lowest states are too close to rank with confidence. The values are for one of them. Spins are opposed in all of the Fe–Fe pairs at 4.89 Å and in none at 6.38 Å. The spins form alternating (110) layers, 4.6 Å apart.", "This is the lowest state found from 12 collinear starts. The list's distances and energies, per Fe, are from rougher runs with fewer k-points, on the structure relaxed from parallel spins. With the full k-points, and relaxed only where that promised a gain, this state lies 2.1 meV per Fe below the state whose large Fe spins are parallel. Relaxing this order promised next to no gain, so its structure is the one to which the parallel start relaxed. The list leaves out further states, from +8.0 up."]}}